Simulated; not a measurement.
{"material": "amorphous SiO₂/largely crystalline HfO₂ with an oxide layer of 75% Ge and 25% Gd", "family": "dipole layers between amorphous silica and largely crystalline hafnia", "design": {"dopant": "Gd", "codopant": "Ge", "share": 75}, "added_cations_1e14_per_cm2": {"Gd": 1.81, "Ge": 5.44}, "method": "Learned potentials made this structure. NEP89 quenched the two films, and PET-MAD relaxed them, and then, with every mass set to 25 u, melted the middle of the stack at 5000 K, held it at 3200 K for 4.5 ps, cooled it to 1400 K in 9 ps and then to 100 K, and relaxed it. r²SCAN in VASP at 420 eV (PAW, Γ point, dipole correction) then relaxed it for up to 12 steps, towards 0.12 eV/Å. Atoms tagged 0 stayed where the potentials put them, and those tagged 2 moved as one body. A threshold shift is the vacuum step of a blank, which is the same stack with a layer of HfO₂, less this stack's. The learned potential is poor for open 4f shells, so it melted Y in place of Gd, and only the DFT relaxation tells the two apart. There Gd is trivalent, with its 4f electrons held in the core, so their levels are left out of the gap. Our DFT code has no PAW file of Eu, Gd or Yb with 4f in the core, so VASP calculated these cells. The undoped ones are our DFT code's.", "check_against_measurements": "This method missed its check: for six elements, differences between mean shifts were 0.32 V off, where 0.25 was allowed and predicting no change gives 0.44. That supports a large change's direction, and not its size. The other quantities are unchecked. Measured with Gd alone, in other stacks: about −0.35 V from a cap of unknown dose, though +0.11 V without the gate's silicon overlayer (Caraveo-Frescas et al., Applied Physics Letters, 2012). No measured shift was compared for Ge.", "limits": "There is no silicon channel, gate metal or fixed charge, and the layer was put at the interface by hand. The potentials have no explicit long-range electrostatics. PET-MAD's energies favour large dipoles more than r²SCAN's do, so it probably exaggerates differences between layers. The slab's free faces can set its gap. The melt's height is fixed by an assumed volume for each oxide, which the added thickness mostly repeats.", "note": "This is one small glass. Its step scatters from glass to glass by 0.6 to 1.2 V, depending on the layer, so only the mean of many is a prediction. A state's shares are of its weight inside VASP's PAW spheres, and another division would give other shares.", "zero_of_the_shifts": "The blank only adds HfO₂ to HfO₂, which should shift nothing, yet its vacuum step lies 0.26 ± 0.05 V from that of the stack with no layer, for an unknown cause. So the zero of these shifts is unsure by about that much, and those from the blank were mostly more negative than the measured ones. This layer's mean shift is negative from the blank and positive from the stack with no layer, so the calculation doesn't show which way it moves a threshold.", "threshold_shift_of_all_cells_V": {"mean": -0.176, "standard_error": 0.08, "cells": 125, "mean_from_the_stack_with_no_layer": 0.092}, "r2SCAN": {"vacuum_step_hafnia_less_silica_eV": 0.764, "slab_gap_eV": 2.193, "highest_filled_state_shares": {"O": 0.94, "Si": 0.0, "Hf": 0.06, "Ge": 0.0, "Gd": 0.0}, "lowest_empty_state_shares": {"O": 0.5, "Si": 0.32, "Hf": 0.01, "Ge": 0.15, "Gd": 0.01}, "threshold_shift_V": -2.115, "largest_force_left_eV_per_angstrom": 0.186, "dopants": {"Gd": {"effective_coordination_number": 4.24, "oxygen_bond_angstrom": 2.26, "share_of_its_oxygens_on_Si": 0.56, "share_of_its_oxygens_on_Hf": 0.56}, "Ge": {"effective_coordination_number": 4.09, "oxygen_bond_angstrom": 1.771, "share_of_its_oxygens_on_Si": 0.36, "share_of_its_oxygens_on_Hf": 0.5}}, "Si_O_Si_bridges": 38, "oxygens_on_one_Si": 19, "O_O_bonds": 0}, "structure_from_the_learned_potentials": {"cell_angstrom": [10.5, 10.5, 29.0], "elements": "O O O O Si O O Si O Si O Si O O O O O Si Si O O Si Si Si O Si O O O Si O O O Si Si O O O Si O Si O O Si O Si O O Si O O O O O Si O O O O O O Si O Si Si O O O Si O O Si O O Hf O O O O O Hf O Hf Hf O O O Hf Hf O Hf Hf O O Hf Hf O O O O O O O O O Hf O O Hf Hf O O O O O O O Hf O O O Hf Hf Hf O Hf Hf O O O Hf O O O Hf O O O Hf O Hf O Hf O O O O O O O O Ge Gd Ge O Ge O Ge Ge O Ge O Gd O O O O", "tags": "11101010110011101010101001111111010100000111000000000001100111001111000111221212221211212222211111112212122121221211212111211122221221122111212211111111111111111111111", "positions_angstrom": [[0.262, 3.061, 15.708], [7.933, 8.143, 9.8], [1.321, 0.824, 14.617], [5.884, 2.443, 5.533], [0.054, 0.308, 10.596], [0.564, 1.267, 5.448], [8.578, 4.695, 11.588], [8.22, 1.629, 8.333], [8.723, 5.681, 9.13], [2.228, 5.702, 10.289], [4.979, 0.571, 7.298], [3.121, 4.092, 7.716], [6.778, 9.601, 11.592], [0.783, 9.497, 9.894], [8.836, 4.586, 16.856], [8.508, 2.124, 5.293], [0.78, 8.637, 14.388], [9.2, 8.319, 5.91], [1.626, 8.38, 9.063], [8.0, 7.351, 5.304], [5.626, 0.998, 9.804], [5.835, 0.018, 8.551], [8.213, 9.238, 10.95], [1.862, 1.843, 8.81], [3.276, 1.653, 5.664], [4.519, 7.858, 9.016], [8.584, 2.828, 9.647], [3.112, 4.965, 9.118], [0.992, 5.82, 13.295], [9.258, 3.072, 16.353], [1.201, 4.596, 10.932], [3.237, 5.731, 15.276], [7.012, 6.582, 7.581], [1.09, 4.402, 12.569], [3.934, 6.487, 6.203], [3.19, 8.652, 9.487], [9.583, 1.3, 7.53], [5.411, 6.386, 5.508], [4.66, 1.943, 6.483], [0.157, 7.94, 5.261], [6.974, 6.236, 5.98], [8.931, 0.06, 10.281], [3.106, 1.694, 9.842], [8.643, 4.378, 10.041], [1.915, 0.639, 7.719], [9.534, 1.0, 5.926], [1.792, 3.168, 7.848], [2.84, 7.321, 5.344], [8.152, 7.243, 8.541], [7.395, 0.229, 8.145], [2.162, 9.77, 5.458], [4.149, 7.168, 7.644], [7.429, 4.682, 5.662], [3.195, 5.057, 6.428], [1.643, 8.293, 5.841], [4.31, 0.171, 11.842], [1.309, 6.888, 9.657], [9.048, 9.944, 5.659], [7.467, 2.858, 7.575], [10.493, 3.291, 12.943], [4.793, 2.798, 11.476], [5.427, 9.626, 12.489], [4.41, 3.12, 7.572], [1.981, 0.748, 6.073], [4.395, 1.406, 10.764], [0.573, 1.615, 9.766], [5.643, 8.976, 8.771], [6.881, 6.807, 12.033], [7.337, 3.072, 5.967], [9.196, 7.953, 7.513], [1.437, 8.235, 7.438], [1.54, 9.875, 15.328], [5.642, 0.408, 16.428], [5.617, 3.152, 18.004], [2.157, 0.375, 23.311], [0.404, 6.774, 23.735], [3.65, 10.306, 18.836], [2.16, 9.622, 21.727], [7.399, 5.582, 19.461], [5.658, 9.629, 21.723], [9.156, 0.376, 23.309], [5.657, 7.102, 21.924], [8.273, 0.914, 18.962], [5.657, 0.379, 23.308], [7.33, 8.473, 20.059], [2.184, 1.967, 18.804], [5.657, 1.852, 21.918], [4.261, 1.689, 18.339], [7.408, 8.216, 22.207], [7.408, 4.334, 23.68], [5.657, 5.628, 23.312], [0.409, 2.961, 22.209], [3.908, 4.333, 23.684], [0.285, 3.589, 19.891], [7.734, 6.266, 15.922], [7.369, 10.118, 15.657], [3.096, 9.486, 14.971], [2.81, 4.372, 17.511], [7.614, 4.924, 14.297], [7.632, 2.968, 19.99], [0.407, 4.331, 23.68], [9.158, 7.097, 21.914], [8.242, 10.336, 17.371], [7.41, 6.776, 23.734], [3.804, 8.054, 20.155], [7.408, 2.966, 22.206], [2.157, 7.094, 21.921], [1.099, 8.676, 19.595], [3.906, 8.214, 22.211], [9.018, 4.169, 19.234], [7.408, 9.584, 23.682], [0.406, 9.581, 23.678], [4.036, 3.047, 20.075], [2.157, 1.844, 21.92], [4.325, 5.548, 19.157], [1.553, 5.958, 19.463], [3.905, 6.774, 23.739], [5.715, 4.278, 19.572], [9.158, 1.848, 21.92], [2.934, 7.559, 17.598], [3.358, 1.721, 16.492], [2.24, 4.073, 19.464], [3.907, 2.965, 22.209], [4.097, 6.027, 17.17], [6.175, 0.629, 19.212], [1.392, 0.041, 18.783], [2.157, 5.625, 23.313], [5.657, 4.38, 21.725], [3.907, 1.524, 23.735], [3.909, 9.583, 23.684], [4.31, 0.688, 15.088], [7.406, 1.526, 23.733], [9.155, 9.625, 21.724], [1.135, 9.98, 16.865], [5.319, 9.337, 19.538], [9.158, 4.374, 21.723], [0.407, 1.523, 23.738], [9.07, 2.482, 17.9], [10.154, 1.61, 13.924], [4.654, 8.152, 12.616], [9.157, 5.627, 23.306], [7.278, 8.219, 15.461], [0.408, 8.211, 22.206], [2.16, 4.373, 21.728], [5.986, 5.805, 16.55], [3.15, 6.296, 11.528], [10.118, 0.52, 19.454], [8.564, 2.034, 15.27], [4.464, 2.604, 14.302], [9.317, 8.595, 11.948], [9.032, 6.952, 13.962], [4.274, 3.621, 12.919], [2.411, 3.524, 15.612], [7.998, 5.812, 12.909], [2.51, 3.713, 13.111], [5.09, 6.586, 11.76], [5.819, 10.255, 13.92], [9.608, 8.6, 13.682], [2.333, 7.496, 19.257], [5.204, 6.803, 10.02], [7.316, 7.27, 18.781], [0.124, 0.582, 12.169], [2.602, 7.115, 13.832], [5.053, 5.177, 12.868], [9.013, 10.151, 14.268], [5.766, 7.89, 18.173], [8.564, 7.086, 17.62]]}, "structure_after_r2SCAN": {"cell_angstrom": [10.5, 10.5, 29.0], "elements": "O O O O Si O O Si O Si O Si O O O O O Si Si O O Si Si Si O Si O O O Si O O O Si Si O O O Si O Si O O Si O Si O O Si O O O O O Si O O O O O O Si O Si Si O O O Si O O Si O O Hf O O O O O Hf O Hf Hf O O O Hf Hf O Hf Hf O O Hf Hf O O O O O O O O O Hf O O Hf Hf O O O O O O O Hf O O O Hf Hf Hf O Hf Hf O O O Hf O O O Hf O O O Hf O Hf O Hf O O O O O O O O Ge Gd Ge O Ge O Ge Ge O Ge O Gd O O O O", "tags": "11101010110011101010101001111111010100000111000000000001100111001111000111221212221211212222211111112212122121221211212111211122221221122111212211111111111111111111111", "positions_angstrom": [[-0.069, 2.648, 15.656], [7.869, 8.139, 9.767], [1.17, 0.588, 14.588], [5.884, 2.443, 5.533], [0.039, 0.244, 10.585], [0.564, 1.267, 5.448], [8.697, 4.647, 11.538], [8.22, 1.629, 8.333], [8.752, 5.676, 9.093], [2.129, 5.617, 10.27], [4.979, 0.571, 7.298], [3.121, 4.092, 7.716], [6.754, 9.546, 11.541], [0.725, 9.433, 9.849], [8.534, 4.179, 16.776], [8.508, 2.124, 5.293], [0.732, 8.392, 14.283], [9.2, 8.319, 5.91], [1.585, 8.312, 9.069], [8.0, 7.351, 5.304], [5.638, 1.039, 9.78], [5.835, 0.018, 8.551], [8.196, 9.197, 10.932], [1.862, 1.843, 8.81], [3.276, 1.653, 5.664], [4.486, 7.834, 9.038], [8.618, 2.804, 9.608], [3.078, 4.944, 9.108], [0.927, 5.555, 13.252], [8.918, 2.668, 16.314], [1.086, 4.481, 10.854], [3.068, 5.183, 15.252], [7.012, 6.582, 7.581], [0.997, 4.147, 12.499], [3.934, 6.487, 6.203], [3.134, 8.576, 9.519], [9.583, 1.3, 7.53], [5.411, 6.386, 5.508], [4.66, 1.943, 6.483], [0.157, 7.94, 5.261], [6.974, 6.236, 5.98], [8.911, 0.025, 10.271], [3.127, 1.73, 9.824], [8.726, 4.362, 9.995], [1.915, 0.639, 7.719], [9.534, 1.0, 5.926], [1.792, 3.168, 7.848], [2.84, 7.321, 5.344], [8.152, 7.243, 8.541], [7.395, 0.229, 8.145], [2.162, 9.77, 5.458], [4.149, 7.168, 7.644], [7.429, 4.682, 5.662], [3.195, 5.057, 6.428], [1.643, 8.293, 5.841], [4.3, 0.124, 11.761], [1.228, 6.809, 9.609], [9.048, 9.944, 5.659], [7.467, 2.858, 7.575], [10.411, 3.039, 12.921], [4.816, 2.779, 11.543], [5.382, 9.538, 12.4], [4.41, 3.12, 7.572], [1.981, 0.748, 6.073], [4.411, 1.424, 10.764], [0.59, 1.558, 9.775], [5.574, 8.991, 8.796], [6.79, 6.524, 11.923], [7.337, 3.072, 5.967], [9.196, 7.953, 7.513], [1.437, 8.235, 7.438], [1.454, 9.621, 15.244], [5.507, -0.015, 16.388], [5.411, 2.602, 17.941], [1.898, -0.236, 23.213], [0.146, 6.162, 23.637], [3.424, 9.788, 18.785], [1.902, 9.01, 21.629], [7.174, 5.028, 19.375], [5.399, 9.018, 21.625], [8.897, -0.235, 23.211], [5.399, 6.491, 21.826], [8.05, 0.406, 18.893], [5.398, -0.232, 23.21], [7.058, 7.904, 19.994], [1.956, 1.445, 18.697], [5.398, 1.241, 21.82], [4.054, 1.155, 18.291], [7.15, 7.604, 22.109], [7.149, 3.722, 23.582], [5.398, 5.017, 23.214], [0.15, 2.35, 22.111], [3.65, 3.721, 23.586], [0.05, 3.016, 19.823], [7.509, 5.893, 15.861], [7.23, 9.747, 15.582], [3.017, 9.264, 14.891], [2.619, 3.851, 17.487], [7.512, 4.655, 14.163], [7.373, 2.408, 19.941], [0.148, 3.72, 23.582], [8.899, 6.486, 21.816], [8.105, 9.874, 17.28], [7.152, 6.164, 23.636], [3.553, 7.494, 20.052], [7.149, 2.354, 22.108], [1.898, 6.483, 21.823], [0.865, 8.142, 19.42], [3.647, 7.602, 22.113], [8.774, 3.636, 19.281], [7.149, 8.972, 23.584], [0.147, 8.97, 23.58], [3.804, 2.488, 19.983], [1.899, 1.233, 21.821], [4.176, 5.025, 19.087], [1.317, 5.388, 19.339], [3.646, 6.163, 23.641], [5.491, 3.709, 19.519], [8.9, 1.236, 21.822], [2.699, 6.999, 17.465], [3.197, 1.27, 16.441], [1.989, 3.5, 19.406], [3.648, 2.354, 22.111], [3.924, 5.504, 17.144], [5.972, 0.043, 19.13], [1.178, -0.469, 18.706], [1.898, 5.014, 23.214], [5.398, 3.769, 21.627], [3.648, 0.913, 23.637], [3.65, 8.972, 23.586], [4.249, 0.423, 15.036], [7.147, 0.915, 23.635], [8.896, 9.014, 21.626], [0.989, 9.595, 16.765], [5.073, 8.783, 19.484], [8.899, 3.763, 21.625], [0.148, 0.911, 23.64], [8.766, 2.039, 17.845], [9.978, 1.365, 13.929], [4.639, 8.071, 12.505], [8.898, 5.016, 23.208], [7.097, 7.851, 15.327], [0.149, 7.6, 22.108], [1.901, 3.762, 21.63], [5.781, 5.348, 16.405], [3.056, 6.202, 11.481], [9.901, 0.02, 19.35], [8.263, 1.65, 15.183], [4.316, 2.383, 14.326], [9.27, 8.447, 11.875], [8.997, 6.722, 13.869], [4.19, 3.513, 13.02], [2.151, 3.049, 15.585], [7.953, 5.639, 12.856], [2.424, 3.422, 12.927], [4.994, 6.465, 11.734], [5.781, 10.103, 13.848], [9.571, 8.364, 13.609], [2.089, 6.942, 19.135], [5.147, 6.736, 9.994], [7.061, 6.722, 18.709], [0.086, 0.42, 12.161], [2.585, 6.744, 13.903], [4.769, 5.182, 13.005], [8.917, 9.872, 14.227], [5.493, 7.328, 18.101], [8.318, 6.666, 17.544]]}, "run_times": ["melt and quench of 2 cells with the learned potential PET-MAD, 64 runs (167 atoms): 2,115 to 6,260 s each on 4 vCPUs (AMD EPYC, Intel Xeon).", "r²SCAN relaxation in VASP, 127 runs (167 atoms): 898 to 16,058 s each on 16 vCPUs (AMD EPYC, Intel Xeon).", "HSE06 single point in VASP, 4 runs (167 atoms): 1,691 to 2,529 s each on 16 vCPUs (AMD EPYC).", "r²SCAN relaxation in VASP, with no result as it passed its time limit: 24,004 s on 16 vCPUs (AMD EPYC)."]}